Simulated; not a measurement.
{"formula": "Li2ThP2", "space_group": "P-3m1", "property": "effective masses", "method": {"name": "r²SCAN without spin–orbit coupling or phonons, as the bare bands' conductivity masses, averaged over each edge's carriers at 300 K", "program": "The DFT code and BoltzTraP2 26.3.1", "known_error": "We have no test on the bands of thorium, whose masses depend strongly on the functional."}, "notes": ["A carrier's mass is the harmonic mean over directions.", "The distance to the next band is the least at one k-point, among the states within 0.1 eV of the edge.", "Spin–orbit coupling splits a degenerate valence top, and can make the holes' density-of-states mass lighter.", "In reality an actinide's 5f bands are much changed by spin–orbit coupling and by correlation, which are left out, so the figures for any edge that is made of them are only a rough guide.", "The remaining notes are on the crystal's structure and ground state.", "The gap in r²SCAN is typically 20 to 30% too narrow, by our tests."], "values": {"electron_mass_mₑ": 0.77, "electron_masses_by_direction_mₑ": {"in the ab plane": 0.67, "along c": 1.1}, "electron_density_of_states_mass_mₑ": 2.2, "effective_density_of_conduction_states_at_300_K_per_cm3": 8.4e+19, "conduction_bottom_at": "L", "distance_to_the_next_conduction_band_eV": 0.99, "hole_mass_mₑ": 0.87, "hole_masses_by_direction_mₑ": {"in the ab plane": 0.76, "along c": 1.2}, "hole_density_of_states_mass_mₑ": 2.3, "effective_density_of_valence_states_at_300_K_per_cm3": 8.9e+19, "valence_top_at": "Γ", "distance_to_the_next_valence_band_eV": 0.0}, "structure": {"cell": {"a": 4.207, "c": 6.779}, "sites": [["Li", "2d", "1/3", "2/3", 0.3817], ["Th", "1a", 0, 0, 0], ["P", "2d", "1/3", "2/3", 0.7632]], "relaxed_in": "r²SCAN", "starting_structure": "a calculated one from the Open Quantum Materials Database"}, "ground_state": {"method": "r²SCAN", "program": "dft", "energy_above_hull_meV_per_atom": 0, "magnetic_order": "none"}, "notes_on_the_results": {"notes": ["Two bands meet at the valence top, to within 5 meV."]}, "run_times": {"this_property": ["r²SCAN single point with band energies, 5 runs (5 atoms, 144 k-points): from 6 s (bands at 72 k-points) to 9 s (bands at 254 k-points) on 4 vCPUs, summing to 38 s.", "BoltzTraP2, band interpolation and Boltzmann transport (5 atoms, 4 bands, 573 irreducible k-points): 13 s on 4 vCPUs (AMD EPYC).", "Together these used 3.4 vCPU-minutes."]}}